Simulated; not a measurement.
{"formula": "Dy4B4O11F2", "space_group": "C2/c", "property": "surface energy and band edges", "of": {"face": "(2 0 -1)", "termination": "BOF, with O at 0.61 Å beneath it as cut"}, "method": {"name": "r²SCAN on a slab, with HSE06 for the band edges that are marked so", "program": "our DFT code", "known_error": "In our tests on ten faces, ionisation energies were on average 0.4 eV off in HSE06 and 0.8 in r²SCAN, and up to 1.1 and 1.7 too low (MgO), and seven faces' affinities 0.3 and 0.4 eV off on average, and up to 0.9 and 1.2; the surface energy is untested."}, "notes": ["The band edges are the crystal's own, and leave out the face's states in the gap.", "The cut isn't flat, but goes round some atoms.", "The cut breaks 17.5 Dy–O (2.34 to 2.65 Å), 5.8 Dy–F (2.45 to 2.53 Å) and 2.9 B–O (1.49 Å) bonds per nm², for the two new faces together.", "The band edges leave out the 4f levels of Dy, which may really lie in the gap and set the ionisation energy or the affinity.", "The slab is bare and stoichiometric. A learned potential (PET-OMat) chose its cut and starting positions, from which r²SCAN relaxed it, with its middle held. A reconstruction may have been missed.", "The remaining notes are on the crystal's structure and ground state.", "Dy is calculated as trivalent, with its 4f electrons held in the core, so their moment and levels are left out. Its PAW file is pslibrary's, regenerated with an added f projector that was set by agreement with VASP.", "The gap in r²SCAN is usually too narrow, but the 4f levels that are left out, above all Pr's and Tb's, can really lie inside a wide gap, and make the real one narrower still."], "caution": "Some of these results are doubtful; see the notes after them.", "values": {"surface_energy_J_per_m2": 1.18, "ionisation_energy_eV": 7.62, "electron_affinity_eV": 1.47, "ionisation_energy_hse06_eV": 8.42, "electron_affinity_hse06_eV": 1.12, "gap_at_face_eV": 4.89, "filled_surface_states_above_valence_top_eV": 0.62, "empty_surface_states_below_conduction_bottom_eV": 0.66, "tensile_surface_stress_averaged_over_directions_N_per_m": -0.5, "outer_atoms_move_out_from_slab_middle_A": {"B": -0.42, "O": -0.29, "F": -0.07}}, "structure": {"cell": {"a": 13.363, "b": 4.577, "c": 13.592, "beta": 91.44}, "sites": [["Dy", "8f", 0.0589, 0.0205, 0.3702], ["Dy", "8f", 0.2194, 0.0174, 0.1304], ["B", "8f", 0.0936, 0.4761, 0.2135], ["B", "8f", 0.0962, 0.4562, 0.5229], ["O", "4e", 0, 0.3412, 0.25], ["O", "8f", 0.0797, 0.164, 0.5336], ["O", "8f", 0.0873, 0.3633, 0.1044], ["O", "8f", 0.0978, 0.217, 0.7233], ["O", "8f", 0.1157, 0.4377, 0.9316], ["O", "8f", 0.1766, 0.3154, 0.2565], ["F", "8f", 0.2306, 0.0275, 0.4218]], "relaxed_in": "r²SCAN", "starting_structure": "a calculated one from the Materials Project", "slab": {"atoms": 126, "thickness_A": 18.2, "surface_cell": {"a": 4.58, "b": 15.17, "gamma": 81.3}}}, "ground_state": {"method": "r²SCAN", "program": "our DFT code", "energy_above_hull_meV_per_atom": 34, "magnetic_order_without_4f_moments": "none"}, "notes_on_the_results": {"notes": ["Relaxing forms new Dy–F bonds of 2.06 Å in place of severed ones.", "It moves F atoms by up to 1.3 Å, so the values are of a face that has rearranged, and may no longer end as it was cut.", "The face's states suggest that broken B–O bonds are left dangling, and a face that rebonds can have a far lower energy and other band edges.", "The gap is wider than any in our tests, so the band edges may be off by more than in those.", "The surface stress isn't converged with thickness: a thinner slab gives -0.8 N/m.", "Another cut of this face gives 1.14 J/m²."]}, "run_times": {"this_property": ["The learned potential PET-OMat, first guess at the structure, which DFT may not use (42 atoms): 9 s on 4 vCPUs (Intel Xeon).", "The learned potential PET-OMat, screening and relaxations of candidate slabs, 4 runs: from 3.2 min (at most 128 atoms, 1 face) to 18 min (at most 128 atoms, 12 faces) on 16 vCPUs, summing to 33 min.", "Our DFT code, r²SCAN relaxation in a fixed cell, 8 runs (cell with vacuum): from 20 s (42 atoms, 12 k-points, 7 steps) to 5.5 min (126 atoms, 8 k-points, 11 steps) on 16 vCPUs, summing to 15 min.", "Our DFT code, r²SCAN single point, 15 runs: from 8 s (84 atoms, 3 k-points, cell with vacuum) to 2.0 min (126 atoms, 10 k-points, cell with vacuum) on 16 vCPUs, summing to 11 min.", "Our DFT code, r²SCAN single point (42 atoms, 6 k-points, cell with vacuum): 34 s on 4 vCPUs (Intel Xeon).", "Our DFT code, r²SCAN single point with band energies, 4 runs (cell with vacuum): from 43 s (84 atoms, 15 k-points, bands at 29 k-points) to 3.4 min (126 atoms, 10 k-points, bands at 18 k-points) on 16 vCPUs, summing to 7.3 min.", "Our DFT code, r²SCAN single point with band energies, 2 runs (42 atoms, bands at 1 k-point): 18 s (15 k-points) and 26 s (24 k-points) on 4 vCPUs (Intel Xeon).", "Our DFT code, HSE06 single point with band energies (42 atoms, 15 k-points, bands at 3 k-points): 2.6 min on 16 vCPUs (AMD EPYC).", "Our DFT code, HSE06 single point, 4 runs (cell with vacuum): from 4.7 min (42 atoms, 6 k-points) to 36 min (84 atoms, 3 k-points) on 16 vCPUs (AMD EPYC), summing to 64 min.", "Together these used 36 vCPU-hours.", "These runs were for 4 cuts of its faces together."]}}